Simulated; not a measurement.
{"formula": "InTiF4", "space_group": "C2/c", "property": "electric field gradients and quadrupole couplings", "method": {"name": "r²SCAN+U (U = 1.4 eV on Ti)", "program": "dft", "known_error": "In our tests on 74 crystals, none a known magnet or with a U, 83 quadrupole couplings lay typically 10% from the measured ones, but small ones can be far off, and in four salts with nearly degenerate d orbitals Fe's Mössbauer splittings were mostly 1.6 to 3 times too large."}, "notes": ["The gradients are for atoms at rest. Vzz is the tensor's principal value of largest size. A coupling is the size of eQVzz/h, for the isotope's tabulated quadrupole moment Q (Stone, IAEA, INDC(NDS)-0833, 2021). A site's number counts its element's sites in the structure's order.", "Spin–orbit coupling is left out, which can move the gradients at and beside In. In our tests it moved some heavy elements' by next to nothing, and Bi's in Bi₂Se₃ by over half.", "The gradients are those of the magnetic state, whose order, uneven filling of the orbitals or slight distortion can give a site a gradient or an asymmetry that the structure's symmetry forbids. Where it makes a site's atoms differ, the largest is given. An NQR line leaves out the hyperfine field of that order, which would split it.", "The remaining notes are on the crystal's structure and ground state.", "In our tests on five chlorides and bromides, the gap in r²SCAN with a U was up to 1.5 eV too narrow. We have tested no fluoride, whose gap may be several eV too narrow.", "r²SCAN+U can choose the wrong magnetic order, or give one to a crystal that really has none.", "A U can give moments to a compound with one d electron that really has none, as it does the metal SrVO₃, and VO₂, whose ions really pair."], "caution": "The crystal's structure or ground state is in some doubt; see the notes after the results.", "values": {"sites": {"In": {"Vzz_1e21_V_per_m2": -5.4, "asymmetry": 0.04, "Vzz_axis": "along b", "isotope": "115In", "quadrupole_coupling_size_MHz": 101, "highest_NQR_line_MHz": 16.8}, "Ti": {"Vzz_1e21_V_per_m2": 5.48, "asymmetry": 0.12, "isotope": "49Ti", "quadrupole_coupling_size_MHz": 32.7, "highest_NQR_line_MHz": 7.0}, "F1": {"Vzz_1e21_V_per_m2": 4.81, "asymmetry": 0.53}, "F2": {"Vzz_1e21_V_per_m2": 7.19, "asymmetry": 0.39}}}, "structure": {"cell": {"a": 13.225, "b": 5.167, "c": 5.621, "beta": 107.71}, "sites": [["In", "4e", 0, 0.2304, 0.25], ["Ti", "4c", 0.25, 0.25, 0], ["F", "8f", 0.1102, 0.3936, 0.9392], ["F", "8f", 0.207, 0.0546, 0.6734]], "relaxed_in": "r²SCAN+U (U = 1.4 eV on Ti)", "starting_structure": "a calculated one from the Open Quantum Materials Database"}, "ground_state": {"method": "r²SCAN+U", "program": "dft", "energy_above_hull_meV_per_atom": 0, "magnetic_order": "ferromagnetic", "kind_of_order_is_decided_in_this_method": false}, "notes_on_the_results": {"notes": ["By Löwdin's projections, In's p orbital along the axis of Vzz holds 0.28 electrons, and the two across it 0.20 each on average. These counts move charge from anions to cations, so they compare only between sites with like neighbours, and to about 0.03 electron. In our tests an imbalance of under 0.2 electron followed the gradient poorly.", "The remaining notes are on the crystal's structure and ground state.", "The magnetic order is undecided, since the lowest states are too close to rank with confidence.", "The electrons with a U may settle in several states, and this is the lowest that a search found in this cell."]}, "run_times": {"this_property": ["r²SCAN+U single point with electric field gradients (12 atoms, 256 k-points, spin-polarised): 22 s on 16 vCPUs (AMD EPYC).", "r²SCAN+U single point (12 atoms, 256 k-points, spin-polarised): 27 s on 16 vCPUs (AMD EPYC).", "Together these used 13 vCPU-minutes."]}}